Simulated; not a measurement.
{"series": "The ions of Ir(CO)₂₋ₙ(PF3)ₙ, in the gas", "what_changes": "the number of CO ligands that PF3 replaces, n", "about": "These values are gathered from the members' own records, and the series may have further members that aren't given here. A pair of members is compared in the methods that have both. The methods disagree on it if two put it in opposite orders, each by more than any stated margin, and it's otherwise too close to tell if one is within that margin. Signs are counted likewise. A percentage is null where the mean size is within the margin. Agreement between methods doesn't show that they're right.", "quantities": [{"quantity": "the vertical ionisation energy, in eV", "methods_and_checks": ["Single points in PySCF, in a triple-zeta basis with diffuse functions (quadruple zeta for CCSD(T)), on ωB97X-D3(BJ) structures, with a shared spin–orbit shift and, unless the value is vertical, zero-point energy. A member may never have been made. The check that follows covers only the members that are marked as within it. On 24 measured vertical ionisation energies of transition metals' compounds (d⁰ and d¹⁰ halides and oxides, metallocenes and two carbonyls), ωB97M-V is off by a mean of 0.22 eV (2.3%), which passes the limit of 5% that was set beforehand, as do its trends."], "members": [{"member": "Ir(CO)2", "ωB97M-V": 8.36, "PBE0-D3(BJ)": 8.45, "r²SCAN-D4": 8.56, "B2GP-PLYP-D3(BJ)": 8.61, "CCSD(T)": 8.52}, {"member": "Ir(CO)(PF3)", "ωB97M-V": 8.39, "PBE0-D3(BJ)": 8.43, "r²SCAN-D4": 8.49, "B2GP-PLYP-D3(BJ)": 8.63, "CCSD(T)": 8.57}, {"member": "Ir(PF3)2", "note": "In the reference determinant of B2GP-PLYP-D3(BJ), Ir(PF3)2⁺ at the neutral's structure is a mixture of spins (⟨S²⟩ is 0.20, against 0.00 for a pure singlet), which makes B2GP-PLYP-D3(BJ) less sure.", "ωB97M-V": 8.17, "PBE0-D3(BJ)": 8.23, "r²SCAN-D4": 8.18, "B2GP-PLYP-D3(BJ)": 8.35}], "agreement": {"margin": 0.05, "all methods": {"on_each_member's_sign": {"agree": 3, "disagree": 0}, "on_each_pair's_order": {"agree": 2, "disagree": 0, "too_close_to_tell": 1}}, "PBE0-D3(BJ) against ωB97M-V": {"on_each_member's_sign": {"agree": 3, "disagree": 0}, "on_each_pair's_order": {"agree": 2, "disagree": 0, "too_close_to_tell": 1}, "mean_difference": 0.0633, "mean_absolute_difference_as_percent_of_the_mean_size": 0.8, "mean_absolute_difference_in_changes_between_members_as_percent_of_their_mean_size": 22.7}, "r²SCAN-D4 against ωB97M-V": {"on_each_member's_sign": {"agree": 3, "disagree": 0}, "on_each_pair's_order": {"agree": 2, "disagree": 0, "too_close_to_tell": 1}, "mean_difference": 0.103, "mean_absolute_difference_as_percent_of_the_mean_size": 1.2, "mean_absolute_difference_in_changes_between_members_as_percent_of_their_mean_size": 86.4}, "B2GP-PLYP-D3(BJ) against ωB97M-V": {"on_each_member's_sign": {"agree": 3, "disagree": 0}, "on_each_pair's_order": {"agree": 2, "disagree": 0, "too_close_to_tell": 1}, "mean_difference": 0.223, "mean_absolute_difference_as_percent_of_the_mean_size": 2.7, "mean_absolute_difference_in_changes_between_members_as_percent_of_their_mean_size": 31.8}, "CCSD(T) against ωB97M-V": {"on_each_member's_sign": {"agree": 2, "disagree": 0}, "on_each_pair's_order": {"agree": 0, "disagree": 0, "too_close_to_tell": 1}, "mean_difference": 0.17, "mean_absolute_difference_as_percent_of_the_mean_size": 2.0, "mean_absolute_difference_in_changes_between_members_as_percent_of_their_mean_size": null}}}, {"quantity": "the adiabatic ionisation energy, in eV", "methods_and_checks": ["Single points in PySCF, in a triple-zeta basis with diffuse functions (quadruple zeta for CCSD(T)), on ωB97X-D3(BJ) structures, with a shared spin–orbit shift and, unless the value is vertical, zero-point energy. A member may never have been made. Each ion has the lowest form that any start reached. Other isomers weren't searched for, and may lie lower. The check that follows covers only the members that are marked as within it. On 23 measured adiabatic ionisation energies of transition metals' compounds (small oxides, carbonyls, Cp compounds and three monofluorides), ωB97M-V is off by a mean of 0.22 eV (2.9%), which passes the limit of 5% that was set beforehand, as do its trends."], "members": [{"member": "Ir(CO)2", "note": "With the spin–orbit shift, which the relaxation lacks, the relaxed Ir(CO)2⁺ is 0.09 eV higher than at the neutral's structure, so it may not be the lowest form. The triplet of Ir(CO)2⁺ lies too close to its singlet to be sure of its spin.", "ωB97M-V": 8.48, "PBE0-D3(BJ)": 8.45, "r²SCAN-D4": 8.51, "B2GP-PLYP-D3(BJ)": 8.52, "CCSD(T)": 8.44}, {"member": "Ir(CO)(PF3)", "note": "The spin–orbit shift, which is only rough for a transition metal's ions, is 0.30 eV for this value.", "ωB97M-V": 8.18, "PBE0-D3(BJ)": 8.07, "r²SCAN-D4": 8.05, "B2GP-PLYP-D3(BJ)": 8.12, "CCSD(T)": 8.05}, {"member": "Ir(PF3)2", "ωB97M-V": 7.51, "PBE0-D3(BJ)": 7.55, "r²SCAN-D4": 7.54, "B2GP-PLYP-D3(BJ)": 7.56}], "agreement": {"margin": 0.05, "all methods": {"on_each_member's_sign": {"agree": 3, "disagree": 0}, "on_each_pair's_order": {"agree": 3, "disagree": 0}}, "PBE0-D3(BJ) against ωB97M-V": {"on_each_member's_sign": {"agree": 3, "disagree": 0}, "on_each_pair's_order": {"agree": 3, "disagree": 0}, "mean_difference": -0.0333, "mean_absolute_difference_as_percent_of_the_mean_size": 0.7, "mean_absolute_difference_in_changes_between_members_as_percent_of_their_mean_size": 15.5}, "r²SCAN-D4 against ωB97M-V": {"on_each_member's_sign": {"agree": 3, "disagree": 0}, "on_each_pair's_order": {"agree": 3, "disagree": 0}, "mean_difference": -0.0233, "mean_absolute_difference_as_percent_of_the_mean_size": 0.8, "mean_absolute_difference_in_changes_between_members_as_percent_of_their_mean_size": 16.5}, "B2GP-PLYP-D3(BJ) against ωB97M-V": {"on_each_member's_sign": {"agree": 3, "disagree": 0}, "on_each_pair's_order": {"agree": 3, "disagree": 0}, "mean_difference": 0.01, "mean_absolute_difference_as_percent_of_the_mean_size": 0.6, "mean_absolute_difference_in_changes_between_members_as_percent_of_their_mean_size": 11.3}, "CCSD(T) against ωB97M-V": {"on_each_member's_sign": {"agree": 2, "disagree": 0}, "on_each_pair's_order": {"agree": 1, "disagree": 0}, "mean_difference": -0.085, "mean_absolute_difference_as_percent_of_the_mean_size": 1.0, "mean_absolute_difference_in_changes_between_members_as_percent_of_their_mean_size": 30.0}}}, {"quantity": "the adiabatic electron affinity, in eV", "methods_and_checks": ["Single points in PySCF, in a triple-zeta basis with diffuse functions (quadruple zeta for CCSD(T)), on ωB97X-D3(BJ) structures, with a shared spin–orbit shift and, unless the value is vertical, zero-point energy. A member may never have been made. Each ion has the lowest form that any start reached. Other isomers weren't searched for, and may lie lower. The check that follows covers only the members that are marked as within it. On 36 measured adiabatic electron affinities of transition metals' compounds (mostly oxides and carbonyls, with only two halides), ωB97M-V is off by a mean of 0.20 eV (9.8%), which passes the limit of 12% that was set beforehand, as do its trends."], "members": [{"member": "Ir(CO)2", "note": "ωB97M-V is 0.53 eV from CCSD(T) for this value, so the main value is unsure.", "ωB97M-V": 1.62, "PBE0-D3(BJ)": 2.04, "r²SCAN-D4": 2.26, "B2GP-PLYP-D3(BJ)": 2.37, "CCSD(T)": 2.15}, {"member": "Ir(CO)(PF3)", "note": "ωB97M-V is 0.42 eV from CCSD(T) for this value, so the main value is unsure.", "ωB97M-V": 1.92, "PBE0-D3(BJ)": 2.22, "r²SCAN-D4": 2.39, "B2GP-PLYP-D3(BJ)": 2.52, "CCSD(T)": 2.33}, {"member": "Ir(PF3)2", "ωB97M-V": 2.67, "PBE0-D3(BJ)": 2.7, "r²SCAN-D4": 2.73, "B2GP-PLYP-D3(BJ)": 2.97}], "agreement": {"margin": 0.05, "all methods": {"on_each_member's_sign": {"agree": 3, "disagree": 0}, "on_each_pair's_order": {"agree": 3, "disagree": 0}}, "PBE0-D3(BJ) against ωB97M-V": {"on_each_member's_sign": {"agree": 3, "disagree": 0}, "on_each_pair's_order": {"agree": 3, "disagree": 0}, "mean_difference": 0.25, "mean_absolute_difference_as_percent_of_the_mean_size": 12.1, "mean_absolute_difference_in_changes_between_members_as_percent_of_their_mean_size": 37.1}, "r²SCAN-D4 against ωB97M-V": {"on_each_member's_sign": {"agree": 3, "disagree": 0}, "on_each_pair's_order": {"agree": 3, "disagree": 0}, "mean_difference": 0.39, "mean_absolute_difference_as_percent_of_the_mean_size": 18.8, "mean_absolute_difference_in_changes_between_members_as_percent_of_their_mean_size": 55.2}, "B2GP-PLYP-D3(BJ) against ωB97M-V": {"on_each_member's_sign": {"agree": 3, "disagree": 0}, "on_each_pair's_order": {"agree": 3, "disagree": 0}, "mean_difference": 0.55, "mean_absolute_difference_as_percent_of_the_mean_size": 26.6, "mean_absolute_difference_in_changes_between_members_as_percent_of_their_mean_size": 42.9}, "CCSD(T) against ωB97M-V": {"on_each_member's_sign": {"agree": 2, "disagree": 0}, "on_each_pair's_order": {"agree": 1, "disagree": 0}, "mean_difference": 0.47, "mean_absolute_difference_as_percent_of_the_mean_size": 26.6, "mean_absolute_difference_in_changes_between_members_as_percent_of_their_mean_size": 40.0}}}, {"quantity": "the peak of the total cross section for ionisation by electrons, in Å²", "methods_and_checks": ["The binary-encounter-Bethe (BEB) model, on PySCF's Hartree–Fock orbitals with its threshold moved to DFT's ionisation energy, or on G₀W₀'s levels from ωB97X-D3(BJ). Both have core potentials beyond Ne. On 1 measured peak cross section of a transition metal's compound, BEB on Hartree–Fock's levels is off by 0.30 Å² (2.0%), but that is too few to judge."], "members": [{"member": "Ir(CO)2", "BEB on Hartree–Fock's levels": 11.1, "BEB on G₀W₀'s levels": 13.3}, {"member": "Ir(CO)(PF3)", "BEB on Hartree–Fock's levels": 13.4, "BEB on G₀W₀'s levels": 16.1}, {"member": "Ir(PF3)2", "BEB on Hartree–Fock's levels": 15.8, "BEB on G₀W₀'s levels": 19.1}], "agreement": {"BEB on G₀W₀'s levels against BEB on Hartree–Fock's levels": {"on_each_member's_sign": {"agree": 3, "disagree": 0}, "on_each_pair's_order": {"agree": 3, "disagree": 0}, "mean_difference": 2.73, "mean_absolute_difference_as_percent_of_the_mean_size": 20.3, "mean_absolute_difference_in_changes_between_members_as_percent_of_their_mean_size": 23.4}}}, {"quantity": "the mean static electronic polarisability, in Å³", "methods_and_checks": ["ωB97M-V without its VV10 term, in PySCF, with all electrons in x2c-TZVPPall and diffuse functions. The polarisability is the electronic part alone, from the dipole in small static fields. The check that follows covers only the members that are marked as within it. On 16 measured polarisabilities (of hydrides, halides, three metallocenes and OsO4), ωB97M-V is off by a mean of 0.31 Å³ (3.6%), which passes the limit of 6% that was set beforehand, as do its trends."], "members": [{"member": "Ir(CO)2", "ωB97M-V": 11.4}, {"member": "Ir(CO)(PF3)", "ωB97M-V": 12.6}, {"member": "Ir(PF3)2", "ωB97M-V": 13.2}]}]}